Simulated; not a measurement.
{"formula": "Sc4GaAsTe2", "space_group": "P2/m", "property": "electric field gradients and quadrupole couplings", "method": {"name": "r²SCAN", "program": "dft", "known_error": "In our tests on 74 crystals, 83 quadrupole couplings of various elements lay typically 10% from the measured ones, and within 25% four times in five, though small ones can be far off."}, "notes": ["The gradients are for atoms at rest. Vzz is the tensor's principal value of largest size. A coupling is the size of eQVzz/h, for the isotope's tabulated quadrupole moment Q (Stone, IAEA, INDC(NDS)-0833, 2021). A site's number counts its element's sites in the structure's order.", "Spin–orbit coupling is left out, which can move the gradients at and beside Te. In our tests it moved some heavy elements' by next to nothing, and Bi's in Bi₂Se₃ by over half."], "caution": "Some of these results are doubtful; see the notes after them.", "values": {"sites": {"Sc1": {"Vzz_1e21_V_per_m2": -0.99, "asymmetry": 0.11, "isotope": "45Sc", "quadrupole_coupling_size_MHz": 5.26, "highest_NQR_line_MHz": 1.13}, "Sc2": {"Vzz_1e21_V_per_m2": 0.82, "asymmetry": 0.18, "isotope": "45Sc", "quadrupole_coupling_size_MHz": 4.34, "highest_NQR_line_MHz": 0.928}, "Ga": {"Vzz_1e21_V_per_m2": 3.95, "asymmetry": 0.36, "isotope": "69Ga", "quadrupole_coupling_size_MHz": 16.3, "highest_NQR_line_MHz": 8.34}, "As": {"Vzz_1e21_V_per_m2": -0.55, "asymmetry": 0.08, "Vzz_axis": "along b", "isotope": "75As", "quadrupole_coupling_size_MHz": 4.13, "highest_NQR_line_MHz": 2.06}, "Te1": {"Vzz_1e21_V_per_m2": 3.9, "asymmetry": 0.17}, "Te2": {"Vzz_1e21_V_per_m2": 3.62, "asymmetry": 0.25}}}, "structure": {"cell": {"a": 6.987, "b": 3.966, "c": 7.09, "beta": 108.74}, "sites": [["Sc", "2m", 0.2574, 0, 0.7847], ["Sc", "2n", 0.2399, 0.5, 0.2226], ["Ga", "1a", 0, 0, 0], ["As", "1e", 0.5, 0.5, 0], ["Te", "1f", 0, 0.5, 0.5], ["Te", "1g", 0.5, 0, 0.5]], "relaxed_in": "r²SCAN", "starting_structure": "a calculated one from the Alexandria database"}, "ground_state": {"method": "r²SCAN", "program": "dft", "energy_above_hull_meV_per_atom": 60, "magnetic_order": "none"}, "notes_on_the_results": {"notes": ["By Löwdin's projections, As's p orbital along the axis of Vzz holds 1.39 electrons, and the two across it 1.40 each on average. These counts move charge from anions to cations, so they compare only between sites with like neighbours, and to about 0.03 electron. In our tests an imbalance of under 0.2 electron followed the gradient poorly.", "At Sc1, Sc2, Ga, Te1 and Te2, a coarser mesh of k-points may change the gradient by up to a quarter, or by 0.04 × 10²¹ V/m² where it is small."]}, "run_times": {"this_property": ["r²SCAN single point with electric field gradients, 2 runs (8 atoms): 11 s (1,008 k-points) and 43 s (2,112 k-points) on 16 vCPUs (AMD EPYC).", "r²SCAN single point (8 atoms, 480 k-points): 16 s on 16 vCPUs (AMD EPYC).", "Together these used 19 vCPU-minutes."]}}